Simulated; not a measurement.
{"formula": "Rb2Pd3S4", "space_group": "Fddd", "property": "band gap", "method": {"name": "HSE06, without phonons or spin–orbit coupling, but for the values that name the coupling", "program": "dft", "known_error": "In our tests on nine compounds of Pd, Pt or Ir without moments, none an oxide, fluoride or chloride, HSE06 missed the measured gap by 0.3 eV on average, either way."}, "notes": ["HSE06's band edges were sought on its k-mesh, at points where the ground state's bands lie at or near their edges, and where its own levels pointed to a narrower gap. So a place that symmetry doesn't fix is usually taken from those bands, and is only rough.", "Coordinates of k are in the reciprocal axes of the conventional cell."], "structure": {"origin_choice": 2, "cell": {"a": 6.156, "b": 10.805, "c": 27.037}, "sites": [["Rb", "16g", 0.125, 0.125, 0.5459], ["Pd", "8a", 0.125, 0.125, 0.125], ["Pd", "16g", 0.125, 0.125, 0.3745], ["S", "32h", 0.1215, 0.2909, 0.0682]], "relaxed_in": "r²SCAN", "starting_structure": "a calculated one from the Materials Project"}, "values": {"band_gap_eV": 2.3, "gap_type": "indirect", "valence_top_at": "near k = (0.6, 0.2, 0)", "conduction_bottom_at": "near k = (0.2, 0.6, 0)", "least_direct_gap_eV": 2.42, "least_direct_gap_at": "near k = (0.25, 0.6, 0)", "band_gap_with_spin_orbit_eV": 2.29}, "ground_state": {"method": "r²SCAN", "program": "dft", "energy_above_hull_meV_per_atom": 0, "band_gap_eV": 1.47, "magnetic_order": "none"}, "notes_on_the_results": {"notes": ["The gap with spin–orbit coupling is HSE06's, less the 0.01 eV that the coupling takes from the gap in r²SCAN on this structure."]}, "run_times": {"this_property": ["HSE06 single point with band energies (18 atoms, 50 k-points, bands at 5 k-points): 33 s on 32 vCPUs (AMD EPYC).", "r²SCAN+SOC single point with band energies (18 atoms, 30 k-points, with a search for the band edges over many further k-points): 27 s on 16 vCPUs (AMD EPYC).", "Together these used 25 vCPU-minutes.", "Of these, the runs added for a study of the band edges with spin–orbit coupling (methods run: r²SCAN+SOC) used 7.2 vCPU-minutes.", "A calculation may also rest on runs that weren't added for it."]}}